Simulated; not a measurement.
{"formula": "ZnBeS2", "space_group": "Pna2_1", "property": "Seebeck coefficient against doping and temperature", "of": {"carriers": "electrons"}, "method": {"name": "Boltzmann equation at a constant relaxation time, on HSE06's bands with spin–orbit coupling, as our own script fitted them to its levels and r²SCAN's", "program": "The DFT code and BoltzTraP2 26.3.1", "known_error": "In our only tests with gaps over 1 eV in r²SCAN, on three oxides and TiCoSb, whose gaps reach 2.2 eV, it fell short of all 14 measured coefficients, typically by a third."}, "notes": ["BoltzTraP2 interpolated the bands from 439 k-points that symmetry leaves distinct, and misses further points near the edges by about 2 meV.", "Each mass is that of one parabolic band with as many electrons and the same conductivity or Seebeck coefficient.", "The values without an axis are for grains of all orientations side by side.", "While one sign of carrier conducts, the coefficient depends on how the relaxation time changes with energy, and not on its length. The second set of values has scattering in proportion to the density of states, which in doped crystals missed measurements by more, nearly always falling short, and sometimes had the wrong sign.", "Doping only moves the Fermi level in the static crystal's bands, which is crude at 10²¹ per cm³. Phonon drag and polarons are left out, and whether the crystal can be so doped or so heated isn't calculated.", "The remaining notes are on the crystal's structure and ground state.", "The gap in r²SCAN is typically 20 to 30% too narrow, by our tests."], "caution": "Some of these results are doubtful; see the notes after them.", "values": {"net_doping_per_cm3": [1e+18, 1e+19, 1e+20, 1e+21], "seebeck_coefficient_microvolt_per_K": {"300 K": [-557, -363, -190, -70], "600 K": [-677, -480, -288, -122], "900 K": [-736, -538, -342, -160]}, "seebeck_coefficient_with_scattering_by_density_of_states_microvolt_per_K": {"300 K": [-449, -257, -105, -32], "600 K": [-580, -383, -199, -69], "900 K": [-654, -456, -263, -104]}, "seebeck_coefficient_by_axis_microvolt_per_K": {"a": {"300 K": [-595, -398, -208, -81], "600 K": [-702, -504, -310, -146], "900 K": [-765, -567, -370, -188]}, "b": {"300 K": [-553, -359, -190, -77], "600 K": [-685, -487, -296, -132], "900 K": [-747, -549, -353, -171]}, "c": {"300 K": [-553, -358, -185, -57], "600 K": [-662, -465, -272, -100], "900 K": [-713, -515, -319, -134]}}, "conductivity_over_relaxation_time_1e18_per_ohm_m_s": {"300 K": [0.06, 0.6, 5.7, 48], "600 K": [0.052, 0.52, 5.1, 44], "900 K": [0.045, 0.45, 4.5, 40]}, "conductivity_over_relaxation_time_by_axis_1e18_per_ohm_m_s": {"a": {"300 K": [0.019, 0.19, 2.1, 20], "600 K": [0.021, 0.21, 2.1, 20], "900 K": [0.02, 0.2, 2.0, 20]}, "b": {"300 K": [0.078, 0.77, 7.2, 64], "600 K": [0.068, 0.68, 6.6, 61], "900 K": [0.062, 0.62, 6.1, 58]}, "c": {"300 K": [0.083, 0.83, 7.8, 59], "600 K": [0.067, 0.67, 6.5, 50], "900 K": [0.053, 0.53, 5.2, 43]}}, "fermi_level_above_the_conduction_band_bottom_eV": {"300 K": [-0.09, -0.03, 0.04, 0.18], "600 K": [-0.26, -0.14, -0.01, 0.16], "900 K": [-0.46, -0.28, -0.09, 0.12]}, "conductivity_mass_in_electron_masses": {"300 K": [0.47, 0.47, 0.49, 0.59], "600 K": [0.54, 0.55, 0.56, 0.64], "900 K": [0.62, 0.62, 0.63, 0.7]}, "seebeck_mass_in_electron_masses": {"300 K": [1.6, 1.7, 1.9, 2.4], "600 K": [2.1, 2.1, 2.1, 2.3], "900 K": [2.2, 2.2, 2.2, 2.2]}, "highest_power_factor_over_relaxation_time_1e10_W_per_m_K2_s": {"300 K": 26, "600 K": 67, "900 K": 100}, "doping_at_that_power_factor_per_cm3": {"300 K": 4e+20, "600 K": 7e+20, "900 K": 1e+21}, "seebeck_coefficient_at_that_power_factor_microvolt_per_K": {"300 K": -107, "600 K": -144, "900 K": -160}, "gap_of_these_bands_eV": 4.63}, "structure": {"cell": {"a": 6.238, "b": 7.251, "c": 5.95}, "sites": [["Zn", "4a", 0.0877, 0.1239, 0], ["Be", "4a", 0.077, 0.6255, 0.0015], ["S", "4a", 0.0669, 0.6096, 0.6447], ["S", "4a", 0.0988, 0.1404, 0.6093]], "relaxed_in": "r²SCAN", "starting_structure": "a calculated one from the Alexandria database"}, "ground_state": {"method": "r²SCAN", "program": "dft", "energy_above_hull_meV_per_atom": 14, "magnetic_order": "none"}, "notes_on_the_results": {"notes": ["The bands are r²SCAN's, corrected by a fit to HSE06's own levels at 50 k-points. Near the edges the fit misses a point that is left out of it by about 10 meV, on average.", "The bands have a gap of 4.63 eV, against a gap of 4.01 eV in r²SCAN with spin–orbit coupling.", "Within 0.3 eV of their bottom, the conduction bands have minima at a point near k = (0, 0, 0.37) (2 valleys), at a point near k = (0.5, 0.07, 0.35) (4 valleys, 0.04 eV higher), at a point near k = (0.5, 0, 0.35) (2 valleys, in one spin–orbit branch, 0.06 eV higher), at Γ (one valley, 0.08 eV higher) and further off at other points. Here k is in the reciprocal axes of the conventional cell. Valleys with a barrier of under 15 meV between them count as one. Where the coupling parts the spins, a valley that is named for a point may lie beside it.", "The highest power factor is sought among the dopings of 10¹⁷ to 10²¹ per cm³ that give the coefficient the carriers' own sign, and leave the Fermi level within 0.5 eV of the gap. At 900 K it is still rising at one of those limits."]}, "run_times": {"this_property": ["r²SCAN+SOC single point with band energies, 9 runs (16 atoms, 36 k-points): from 9 s (bands at 8 k-points) to 57 s (bands at 125 k-points) on 16 vCPUs (AMD EPYC), summing to 4.2 min.", "Gaussian-process model of a hybrid's correction to the bands, 4 runs: 4 to 5 s each on 4 vCPUs (AMD EPYC), summing to 17 s.", "HSE06+SOC single point with band energies, 3 runs (16 atoms, 3×3×3 k-mesh, light settings): from 2.5 min (bands at 12 k-points) to 4.0 min (bands at 18 k-points) on 16 vCPUs (AMD EPYC), summing to 9.6 min.", "BoltzTraP2, band interpolation and Boltzmann transport (16 atoms, 28 bands, 439 irreducible k-points): 22 s on 4 vCPUs (AMD EPYC).", "BoltzTraP2, band interpolation and search for valleys (16 atoms, 28 bands, 439 irreducible k-points): 15 s on 4 vCPUs (AMD EPYC).", "Together these used 3.7 vCPU-hours."]}}